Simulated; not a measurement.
{"formula": "VWRu", "space_group": "P4/nmm", "property": "relaxed structure and formation energy", "method": {"name": "r²SCAN", "program": "dft", "known_error": "On alloys and other crystals with few anions or none in our tests, it missed measured formation enthalpies by 0.05 eV per atom and volumes by 1.5% on average. Its competing phases and elements may have used any of our builds. Put on one zero, their energies agreed within 0.13 meV per atom in nine of ten, but about one magnetic run in fifty ended in another state."}, "notes": ["A learned potential took the relaxation's first steps, and DFT finished it. No distortion of lower symmetry was looked for, except any that an order of spins or orbitals brings, so the crystal may be unstable against one.", "The values with spin–orbit coupling rest on a further run, with no atom moved. All the others leave it out.", "The hull is built from a list of measured and predicted phases of these elements, in the same method. Most of those were relaxed by a learned potential and then loosely by DFT, which in a few left the potential's cell as it was.", "In our tests the cohesive energies of 22 transition metals missed by 0.4 eV per atom on average, and a compound carries its elements' errors in proportion.", "The states at the Fermi level are averaged over about 0.1 eV.", "The formation energy is relative to bcc V, bcc W and hcp Ru.", "Our list of phases has no other structure of this formula, so none was compared."], "structure": {"origin_choice": 2, "cell": {"a": 3.042, "c": 9.28}, "sites": [["V", "2c", 0.25, 0.25, 0.2421], ["W", "2c", 0.25, 0.25, 0.5845], ["Ru", "2c", 0.25, 0.25, 0.9005]], "relaxed_in": "r²SCAN", "before_relaxation": {"source": "a calculated one from the Alexandria database", "space_group": "P4/nmm", "origin_choice": 2, "cell": {"a": 3.068, "c": 9.318}, "sites": [["V", "2c", 0.25, 0.25, 0.2426], ["W", "2c", 0.25, 0.25, 0.5846], ["Ru", "2c", 0.25, 0.25, 0.9002]]}}, "values": {"formation_energy_eV_per_atom": -0.118, "energy_above_hull_meV_per_atom": 101, "cohesive_energy_eV_per_atom": 6.43, "band_gap_eV": 0.0, "states_at_fermi_level_per_eV_per_atom": 0.59, "unenhanced_sommerfeld_coefficient_mJ_per_K2_per_mol_of_atoms": 1.39, "density_g_per_cm3": 12.99, "volume_Å3_per_atom": 14.31, "magnetic_order": "none", "formation_energy_with_spin_orbit_eV_per_atom": -0.111, "band_gap_with_spin_orbit_eV": 0.0, "states_at_fermi_level_with_spin_orbit_per_eV_per_atom": 0.58, "dimensions_of_bonding": 3, "is_polar": false, "nearest_neighbours_Å": {"V–Ru": 2.53, "W–W": 2.66}, "neighbours": {"V": "5 Ru (4 at 2.53 and 1 at 3.17 Å), 5 W (4 at 2.69 and 1 at 3.18 Å) and 4 V at 3.04 Å", "W": "8 W (4 at 2.66 and 4 at 3.04 Å), 5 V (4 at 2.69 and 1 at 3.18 Å) and 1 Ru at 2.93 Å", "Ru": "5 V (4 at 2.53 and 1 at 3.17 Å), 8 Ru (4 at 2.84 and 4 at 3.04 Å) and 1 W at 2.93 Å"}, "lowest_mixture_of_other_formulas": [{"formula": "V5Ru3", "space_group": "Cmmm", "share_of_atoms": 0.333, "formation_energy_eV_per_atom": -0.367, "structure_is_from": "Alexandria"}, {"formula": "V3Ru5", "space_group": "Pbam", "share_of_atoms": 0.333, "formation_energy_eV_per_atom": -0.29, "structure_is_by_analogy": true}, {"formula": "W", "share_of_atoms": 0.333}], "energy_above_that_mixture_meV_per_atom": 101}, "notes_on_the_results": {"notes": ["No lower state came from starting with parallel or opposed spins."]}, "run_times": {"relaxation_and_ground_state": ["The learned potential PET-OMat, first guess at the structure, which DFT may not use (6 atoms): 8 s on 4 vCPUs (Intel Xeon).", "r²SCAN single point, 11 runs: from 5 s (6 atoms, 392 k-points, light settings) to 18 s (12 atoms, 192 k-points, spin-polarised, light settings) on 4 vCPUs, summing to 1.9 min.", "r²SCAN single point (12 atoms, 192 k-points, spin-polarised, light settings): 11 s on 16 vCPUs (AMD EPYC).", "r²SCAN relaxation (6 atoms, 432 k-points, 6 steps): 9 s on 4 vCPUs (AMD EPYC).", "r²SCAN single point with band energies (6 atoms, 486 k-points, bands at 234 k-points): 14 s on 4 vCPUs (Intel Xeon).", "r²SCAN single point with density of states (6 atoms, 200 k-points, 1,600-point k-mesh for the density of states): 10 s on 4 vCPUs (Intel Xeon).", "r²SCAN+SOC single point with density of states (6 atoms, 200 k-points, 1,600-point k-mesh for the density of states): 11 s on 16 vCPUs (AMD EPYC).", "Together these used 16 vCPU-minutes."]}}